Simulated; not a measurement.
{"formula": "Ba7SrTi8O24", "space_group": "I4mm", "property": "shifts of the vibrations at Γ with pressure", "method": {"name": "harmonic modes at Γ, from force constants by perturbation theory in r²SCAN, in cells with 2% less and more volume, with the shape and atoms relaxed", "program": "The DFT code, with our own scripts for the modes and their slopes", "known_error": "In our tests on 14 insulators without moments, half of 62 measured slopes, all under 10 cm⁻¹ per GPa, were met within 0.4, and nine in ten within 1.1."}, "notes": ["A Grüneisen parameter is −d ln ν/d ln V, and a slope is that times the frequency over the bulk modulus, both at zero pressure and 0 K.", "A line whose frequency is imaginary or zero is given no shift.", "In our tests, two codes' Grüneisen parameters differed by up to 0.15 for lines above 170 cm⁻¹, and mostly by up to 0.4 for those from 90 to 150, and none under 90 was compared. For a line near 90 cm⁻¹ that pressure softens fast, they were −5.9 and −4.4.", "Polar modes are taken at their transverse frequencies.", "A negative frequency is an imaginary one.", "The remaining notes are on the crystal's structure and ground state.", "The gap in r²SCAN is typically 20 to 30% too narrow, by our tests."], "caution": "Some of these results are doubtful; see the notes after them.", "structure": {"cell": {"a": 7.928, "c": 16.353}, "sites": [["Ba", "2a", 0, 0, 0], ["Ba", "2a", 0, 0, 0.2486], ["Ba", "2a", 0, 0, 0.4981], ["Ba", "4b", 0, 0.5, 0.2488], ["Ba", "4b", 0, 0.5, 0.499], ["Sr", "2a", 0, 0, 0.7528], ["Ti", "8c", 0.2482, 0.2482, 0.6292], ["Ti", "8c", 0.2489, 0.2489, 0.8774], ["O", "8c", 0.2455, 0.2455, 0.7406], ["O", "8c", 0.2494, 0.2494, 0.9894], ["O", "8d", 0.2466, 0, 0.8671], ["O", "8d", 0.2481, 0, 0.6189], ["O", "8d", 0.251, 0, 0.1201], ["O", "8d", 0.2511, 0, 0.3679]], "relaxed_in": "r²SCAN", "starting_structure": "an ordered model of a disordered alloy, made by putting other elements into a structure from the Materials Project or the Crystallography Open Database and relaxing it with the learned potential PET-OMat"}, "values": {"highest_mode_slope_cm-1_per_GPa": null, "highest_mode_gruneisen_parameter": null, "least_gruneisen_parameter_of_modes_from_50_cm-1": null, "modes": [{"frequency_cm-1": -118, "symmetry": "E", "allowed_in": "Raman and infrared", "gruneisen_parameter": null, "slope_cm-1_per_GPa": null, "kinetic_energy_and_motion": "O 55%, Ti 45%; stretches Ti–O"}, {"frequency_cm-1": -92, "symmetry": "E", "allowed_in": "Raman and infrared", "gruneisen_parameter": null, "slope_cm-1_per_GPa": null, "kinetic_energy_and_motion": "Ti 69%, O 28%; stretches Ti–O"}, {"frequency_cm-1": -59, "symmetry": "B2", "allowed_in": "Raman", "gruneisen_parameter": null, "slope_cm-1_per_GPa": null, "kinetic_energy_and_motion": "Ti 91%; stretches Ti–O"}, {"frequency_cm-1": -46, "symmetry": "B2", "allowed_in": "Raman", "gruneisen_parameter": null, "slope_cm-1_per_GPa": null, "kinetic_energy_and_motion": "Ti 92%; stretches Ti–O"}, {"frequency_cm-1": -41, "symmetry": "A2", "allowed_in": "neither Raman nor infrared", "gruneisen_parameter": null, "slope_cm-1_per_GPa": null, "kinetic_energy_and_motion": "Ti 90%; stretches Ti–O"}, {"frequency_cm-1": -25, "symmetry": "A2", "allowed_in": "neither Raman nor infrared", "gruneisen_parameter": null, "slope_cm-1_per_GPa": null, "kinetic_energy_and_motion": "Ti 90%; stretches Ti–O"}, {"frequency_cm-1": 97, "symmetry": "A1", "allowed_in": "Raman and infrared", "gruneisen_parameter": null, "slope_cm-1_per_GPa": null, "kinetic_energy_and_motion": "Sr 71%, Ba 26%"}, {"frequency_cm-1": 103, "symmetry": "B1", "allowed_in": "Raman", "gruneisen_parameter": null, "slope_cm-1_per_GPa": null, "kinetic_energy_and_motion": "Ba 95%"}, {"frequency_cm-1": 103, "symmetry": "A1", "allowed_in": "Raman and infrared", "gruneisen_parameter": null, "slope_cm-1_per_GPa": null, "kinetic_energy_and_motion": "Ba 93%"}, {"frequency_cm-1": 105, "symmetry": "A1", "allowed_in": "Raman and infrared", "gruneisen_parameter": null, "slope_cm-1_per_GPa": null, "kinetic_energy_and_motion": "Ba 99%"}, {"frequency_cm-1": 107, "symmetry": "B1", "allowed_in": "Raman", "gruneisen_parameter": null, "slope_cm-1_per_GPa": null, "kinetic_energy_and_motion": "Ba 95%"}, {"frequency_cm-1": 108, "symmetry": "E", "allowed_in": "Raman and infrared", "gruneisen_parameter": null, "slope_cm-1_per_GPa": null, "kinetic_energy_and_motion": "Ba 52%, Sr 47%"}, {"frequency_cm-1": 110, "symmetry": "E", "allowed_in": "Raman and infrared", "gruneisen_parameter": null, "slope_cm-1_per_GPa": null, "kinetic_energy_and_motion": "Ba 99%"}, {"frequency_cm-1": 111, "symmetry": "E", "allowed_in": "Raman and infrared", "gruneisen_parameter": null, "slope_cm-1_per_GPa": null, "kinetic_energy_and_motion": "Ba 85%"}, {"frequency_cm-1": 113, "symmetry": "E", "allowed_in": "Raman and infrared", "gruneisen_parameter": null, "slope_cm-1_per_GPa": null, "kinetic_energy_and_motion": "Ba 94%"}, {"frequency_cm-1": 119, "symmetry": "E", "allowed_in": "Raman and infrared", "gruneisen_parameter": null, "slope_cm-1_per_GPa": null, "kinetic_energy_and_motion": "Ba 78%, Ti 16%"}, {"frequency_cm-1": 123, "symmetry": "E", "allowed_in": "Raman and infrared", "gruneisen_parameter": null, "slope_cm-1_per_GPa": null, "kinetic_energy_and_motion": "Ba 65%, Sr 18%"}, {"frequency_cm-1": 127, "symmetry": "A1", "allowed_in": "Raman and infrared", "gruneisen_parameter": null, "slope_cm-1_per_GPa": null, "kinetic_energy_and_motion": "Ba 90%"}, {"frequency_cm-1": 134, "symmetry": "E", "allowed_in": "Raman and infrared", "gruneisen_parameter": null, "slope_cm-1_per_GPa": null, "kinetic_energy_and_motion": "Ba 83%"}, {"frequency_cm-1": 151, "symmetry": "A1", "allowed_in": "Raman and infrared", "gruneisen_parameter": null, "slope_cm-1_per_GPa": null, "kinetic_energy_and_motion": "Ba 88%"}, {"frequency_cm-1": 166, "symmetry": "A1", "allowed_in": "Raman and infrared", "gruneisen_parameter": null, "slope_cm-1_per_GPa": null, "kinetic_energy_and_motion": "Ba 41%, O 37%, Ti 21%"}, {"frequency_cm-1": 167, "symmetry": "B1", "allowed_in": "Raman", "gruneisen_parameter": null, "slope_cm-1_per_GPa": null, "kinetic_energy_and_motion": "O 100%"}, {"frequency_cm-1": 171, "symmetry": "E", "allowed_in": "Raman and infrared", "gruneisen_parameter": null, "slope_cm-1_per_GPa": null, "kinetic_energy_and_motion": "O 79%"}, {"frequency_cm-1": 174, "symmetry": "E", "allowed_in": "Raman and infrared", "gruneisen_parameter": null, "slope_cm-1_per_GPa": null, "kinetic_energy_and_motion": "O 42%, Ba 33%, Ti 24%"}, {"frequency_cm-1": 185, "symmetry": "B1", "allowed_in": "Raman", "gruneisen_parameter": null, "slope_cm-1_per_GPa": null, "kinetic_energy_and_motion": "O 99%"}, {"frequency_cm-1": 190, "symmetry": "E", "allowed_in": "Raman and infrared", "gruneisen_parameter": null, "slope_cm-1_per_GPa": null, "kinetic_energy_and_motion": "O 73%, Ti 25%"}, {"frequency_cm-1": 203, "symmetry": "E", "allowed_in": "Raman and infrared", "gruneisen_parameter": null, "slope_cm-1_per_GPa": null, "kinetic_energy_and_motion": "O 46%, Ti 36%, Ba 17%"}, {"frequency_cm-1": 208, "symmetry": "A1", "allowed_in": "Raman and infrared", "gruneisen_parameter": null, "slope_cm-1_per_GPa": null, "kinetic_energy_and_motion": "O 88%"}, {"frequency_cm-1": 211, "symmetry": "E", "allowed_in": "Raman and infrared", "gruneisen_parameter": null, "slope_cm-1_per_GPa": null, "kinetic_energy_and_motion": "O 49%, Ti 37%"}, {"frequency_cm-1": 229, "symmetry": "A1", "allowed_in": "Raman and infrared", "gruneisen_parameter": null, "slope_cm-1_per_GPa": null, "kinetic_energy_and_motion": "Ti 51%, O 47%"}, {"frequency_cm-1": 235, "symmetry": "B1", "allowed_in": "Raman", "gruneisen_parameter": null, "slope_cm-1_per_GPa": null, "kinetic_energy_and_motion": "O 89%"}, {"frequency_cm-1": 239, "symmetry": "A1", "allowed_in": "Raman and infrared", "gruneisen_parameter": null, "slope_cm-1_per_GPa": null, "kinetic_energy_and_motion": "O 86%"}, {"frequency_cm-1": 240, "symmetry": "B1", "allowed_in": "Raman", "gruneisen_parameter": null, "slope_cm-1_per_GPa": null, "kinetic_energy_and_motion": "O 91%"}, {"frequency_cm-1": 249, "symmetry": "B2", "allowed_in": "Raman", "gruneisen_parameter": null, "slope_cm-1_per_GPa": null, "kinetic_energy_and_motion": "O 83%, Ti 17%"}, {"frequency_cm-1": 252, "symmetry": "B2", "allowed_in": "Raman", "gruneisen_parameter": null, "slope_cm-1_per_GPa": null, "kinetic_energy_and_motion": "Ti 58%, O 42%"}, {"frequency_cm-1": 255, "symmetry": "B2", "allowed_in": "Raman", "gruneisen_parameter": null, "slope_cm-1_per_GPa": null, "kinetic_energy_and_motion": "Ti 82%, O 18%"}, {"frequency_cm-1": 270, "symmetry": "A2", "allowed_in": "neither Raman nor infrared", "gruneisen_parameter": null, "slope_cm-1_per_GPa": null, "kinetic_energy_and_motion": "O 93%"}, {"frequency_cm-1": 275, "symmetry": "A2", "allowed_in": "neither Raman nor infrared", "gruneisen_parameter": null, "slope_cm-1_per_GPa": null, "kinetic_energy_and_motion": "O 94%"}, {"frequency_cm-1": 275, "symmetry": "E", "allowed_in": "Raman and infrared", "gruneisen_parameter": null, "slope_cm-1_per_GPa": null, "kinetic_energy_and_motion": "O 77%, Ti 18%"}, {"frequency_cm-1": 278, "symmetry": "B2", "allowed_in": "Raman", "gruneisen_parameter": null, "slope_cm-1_per_GPa": null, "kinetic_energy_and_motion": "O 95%"}, {"frequency_cm-1": 288, "symmetry": "B1", "allowed_in": "Raman", "gruneisen_parameter": null, "slope_cm-1_per_GPa": null, "kinetic_energy_and_motion": "O 82%, Ti 16%"}, {"frequency_cm-1": 293, "symmetry": "B1", "allowed_in": "Raman", "gruneisen_parameter": null, "slope_cm-1_per_GPa": null, "kinetic_energy_and_motion": "O 84%, Ti 15%"}, {"frequency_cm-1": 294, "symmetry": "A1", "allowed_in": "Raman and infrared", "gruneisen_parameter": null, "slope_cm-1_per_GPa": null, "kinetic_energy_and_motion": "O 66%, Ti 32%"}, {"frequency_cm-1": 299, "symmetry": "B1", "allowed_in": "Raman", "gruneisen_parameter": null, "slope_cm-1_per_GPa": null, "kinetic_energy_and_motion": "O 79%, Ti 20%"}, {"frequency_cm-1": 301, "symmetry": "A1", "allowed_in": "Raman and infrared", "gruneisen_parameter": null, "slope_cm-1_per_GPa": null, "kinetic_energy_and_motion": "O 73%, Ti 26%"}, {"frequency_cm-1": 302, "symmetry": "E", "allowed_in": "Raman and infrared", "gruneisen_parameter": null, "slope_cm-1_per_GPa": null, "kinetic_energy_and_motion": "O 99%"}, {"frequency_cm-1": 320, "symmetry": "B1", "allowed_in": "Raman", "gruneisen_parameter": null, "slope_cm-1_per_GPa": null, "kinetic_energy_and_motion": "O 99%"}, {"frequency_cm-1": 335, "symmetry": "E", "allowed_in": "Raman and infrared", "gruneisen_parameter": null, "slope_cm-1_per_GPa": null, "kinetic_energy_and_motion": "O 99%"}, {"frequency_cm-1": 344, "symmetry": "E", "allowed_in": "Raman and infrared", "gruneisen_parameter": null, "slope_cm-1_per_GPa": null, "kinetic_energy_and_motion": "O 93%"}, {"frequency_cm-1": 347, "symmetry": "A1", "allowed_in": "Raman and infrared", "gruneisen_parameter": null, "slope_cm-1_per_GPa": null, "kinetic_energy_and_motion": "Ti 55%, O 45%"}, {"frequency_cm-1": 349, "symmetry": "E", "allowed_in": "Raman and infrared", "gruneisen_parameter": null, "slope_cm-1_per_GPa": null, "kinetic_energy_and_motion": "O 98%"}, {"frequency_cm-1": 350, "symmetry": "E", "allowed_in": "Raman and infrared", "gruneisen_parameter": null, "slope_cm-1_per_GPa": null, "kinetic_energy_and_motion": "O 97%"}, {"frequency_cm-1": 357, "symmetry": "E", "allowed_in": "Raman and infrared", "gruneisen_parameter": null, "slope_cm-1_per_GPa": null, "kinetic_energy_and_motion": "O 82%, Ti 17%"}, {"frequency_cm-1": 361, "symmetry": "E", "allowed_in": "Raman and infrared", "gruneisen_parameter": null, "slope_cm-1_per_GPa": null, "kinetic_energy_and_motion": "O 79%, Ti 20%"}, {"frequency_cm-1": 381, "symmetry": "A2", "allowed_in": "neither Raman nor infrared", "gruneisen_parameter": null, "slope_cm-1_per_GPa": null, "kinetic_energy_and_motion": "O 99%; stretches Ti–O"}, {"frequency_cm-1": 396, "symmetry": "A2", "allowed_in": "neither Raman nor infrared", "gruneisen_parameter": null, "slope_cm-1_per_GPa": null, "kinetic_energy_and_motion": "O 99%; stretches Ti–O"}, {"frequency_cm-1": 399, "symmetry": "A1", "allowed_in": "Raman and infrared", "gruneisen_parameter": null, "slope_cm-1_per_GPa": null, "kinetic_energy_and_motion": "O 85%"}, {"frequency_cm-1": 400, "symmetry": "B1", "allowed_in": "Raman", "gruneisen_parameter": null, "slope_cm-1_per_GPa": null, "kinetic_energy_and_motion": "O 79%, Ti 20%"}, {"frequency_cm-1": 400, "symmetry": "E", "allowed_in": "Raman and infrared", "gruneisen_parameter": null, "slope_cm-1_per_GPa": null, "kinetic_energy_and_motion": "Ti 80%, O 20%"}, {"frequency_cm-1": 402, "symmetry": "B1", "allowed_in": "Raman", "gruneisen_parameter": null, "slope_cm-1_per_GPa": null, "kinetic_energy_and_motion": "O 80%, Ti 20%"}, {"frequency_cm-1": 403, "symmetry": "A1", "allowed_in": "Raman and infrared", "gruneisen_parameter": null, "slope_cm-1_per_GPa": null, "kinetic_energy_and_motion": "O 82%, Ti 18%"}, {"frequency_cm-1": 417, "symmetry": "B2", "allowed_in": "Raman", "gruneisen_parameter": null, "slope_cm-1_per_GPa": null, "kinetic_energy_and_motion": "O 96%; stretches Ti–O"}, {"frequency_cm-1": 418, "symmetry": "A2", "allowed_in": "neither Raman nor infrared", "gruneisen_parameter": null, "slope_cm-1_per_GPa": null, "kinetic_energy_and_motion": "O 96%; stretches Ti–O"}, {"frequency_cm-1": 423, "symmetry": "B2", "allowed_in": "Raman", "gruneisen_parameter": null, "slope_cm-1_per_GPa": null, "kinetic_energy_and_motion": "O 96%; stretches Ti–O"}, {"frequency_cm-1": 425, "symmetry": "A2", "allowed_in": "neither Raman nor infrared", "gruneisen_parameter": null, "slope_cm-1_per_GPa": null, "kinetic_energy_and_motion": "O 97%; stretches Ti–O"}, {"frequency_cm-1": 428, "symmetry": "E", "allowed_in": "Raman and infrared", "gruneisen_parameter": null, "slope_cm-1_per_GPa": null, "kinetic_energy_and_motion": "O 81%, Ti 19%"}, {"frequency_cm-1": 441, "symmetry": "A1", "allowed_in": "Raman and infrared", "gruneisen_parameter": null, "slope_cm-1_per_GPa": null, "kinetic_energy_and_motion": "O 100%"}, {"frequency_cm-1": 449, "symmetry": "E", "allowed_in": "Raman and infrared", "gruneisen_parameter": null, "slope_cm-1_per_GPa": null, "kinetic_energy_and_motion": "Ti 68%, O 30%"}, {"frequency_cm-1": 452, "symmetry": "E", "allowed_in": "Raman and infrared", "gruneisen_parameter": null, "slope_cm-1_per_GPa": null, "kinetic_energy_and_motion": "O 97%; stretches Ti–O"}, {"frequency_cm-1": 477, "symmetry": "A1", "allowed_in": "Raman and infrared", "gruneisen_parameter": null, "slope_cm-1_per_GPa": null, "kinetic_energy_and_motion": "O 99%"}, {"frequency_cm-1": 477, "symmetry": "E", "allowed_in": "Raman and infrared", "gruneisen_parameter": null, "slope_cm-1_per_GPa": null, "kinetic_energy_and_motion": "O 97%; stretches Ti–O"}, {"frequency_cm-1": 494, "symmetry": "A1", "allowed_in": "Raman and infrared", "gruneisen_parameter": null, "slope_cm-1_per_GPa": null, "kinetic_energy_and_motion": "O 79%, Ti 20%"}, {"frequency_cm-1": 504, "symmetry": "B2", "allowed_in": "Raman", "gruneisen_parameter": null, "slope_cm-1_per_GPa": null, "kinetic_energy_and_motion": "O 92%; stretches Ti–O"}, {"frequency_cm-1": 508, "symmetry": "A1", "allowed_in": "Raman and infrared", "gruneisen_parameter": null, "slope_cm-1_per_GPa": null, "kinetic_energy_and_motion": "O 54%, Ti 45%"}, {"frequency_cm-1": 510, "symmetry": "B1", "allowed_in": "Raman", "gruneisen_parameter": null, "slope_cm-1_per_GPa": null, "kinetic_energy_and_motion": "O 56%, Ti 43%"}, {"frequency_cm-1": 514, "symmetry": "B1", "allowed_in": "Raman", "gruneisen_parameter": null, "slope_cm-1_per_GPa": null, "kinetic_energy_and_motion": "O 58%, Ti 41%"}, {"frequency_cm-1": 514, "symmetry": "A1", "allowed_in": "Raman and infrared", "gruneisen_parameter": null, "slope_cm-1_per_GPa": null, "kinetic_energy_and_motion": "O 57%, Ti 42%"}, {"frequency_cm-1": 541, "symmetry": "E", "allowed_in": "Raman and infrared", "gruneisen_parameter": null, "slope_cm-1_per_GPa": null, "kinetic_energy_and_motion": "O 79%, Ti 21%; stretches Ti–O"}, {"frequency_cm-1": 548, "symmetry": "E", "allowed_in": "Raman and infrared", "gruneisen_parameter": null, "slope_cm-1_per_GPa": null, "kinetic_energy_and_motion": "O 80%, Ti 19%; stretches Ti–O"}, {"frequency_cm-1": 549, "symmetry": "A1", "allowed_in": "Raman and infrared", "gruneisen_parameter": null, "slope_cm-1_per_GPa": null, "kinetic_energy_and_motion": "O 97%; stretches Ti–O"}, {"frequency_cm-1": 579, "symmetry": "B2", "allowed_in": "Raman", "gruneisen_parameter": null, "slope_cm-1_per_GPa": null, "kinetic_energy_and_motion": "O 65%, Ti 35%; stretches Ti–O"}, {"frequency_cm-1": 725, "symmetry": "E", "allowed_in": "Raman and infrared", "gruneisen_parameter": null, "slope_cm-1_per_GPa": null, "kinetic_energy_and_motion": "O 94%; stretches Ti–O"}, {"frequency_cm-1": 734, "symmetry": "B2", "allowed_in": "Raman", "gruneisen_parameter": null, "slope_cm-1_per_GPa": null, "kinetic_energy_and_motion": "O 100%; stretches Ti–O"}, {"frequency_cm-1": 736, "symmetry": "E", "allowed_in": "Raman and infrared", "gruneisen_parameter": null, "slope_cm-1_per_GPa": null, "kinetic_energy_and_motion": "O 93%; stretches Ti–O"}, {"frequency_cm-1": 766, "symmetry": "A1", "allowed_in": "Raman and infrared", "gruneisen_parameter": null, "slope_cm-1_per_GPa": null, "kinetic_energy_and_motion": "O 80%, Ti 20%; stretches Ti–O"}, {"frequency_cm-1": 785, "symmetry": "B2", "allowed_in": "Raman", "gruneisen_parameter": null, "slope_cm-1_per_GPa": null, "kinetic_energy_and_motion": "O 95%; stretches Ti–O"}], "bulk_modulus_GPa": 117, "percent_change_of_axes_for_1_percent_of_volume": {"a": 0.12, "c": 0.76}}, "ground_state": {"method": "r²SCAN", "program": "dft", "energy_above_hull_meV_per_atom": 4, "magnetic_order": "none"}, "notes_on_the_results": {"notes": ["An imaginary frequency means that in r²SCAN the crystal would distort along that vibration. Moving the atoms along the vibration at 118i cm⁻¹ would lower the space group to Cm, or further, depending on how its components are combined.", "No shift counts as a value, since the structure is unstable as calculated.", "Its harmonic spectrum, by frozen waves, has a mode of 118i cm⁻¹ at Γ, so the crystal may distort at 0 K, and all of this is for the undistorted structure."]}, "run_times": {"this_property": ["r²SCAN relaxation in a fixed cell, 7 runs (40 atoms, 75 k-points): from 29 s (3 steps) to 52 s (5 steps) on 16 vCPUs (AMD EPYC), summing to 4.9 min.", "r²SCAN DFPT Γ-point phonons with their ground state, 3 runs (40 atoms, 32 k-points): 5.8 to 7.5 min each on 16 vCPUs (AMD EPYC), summing to 20 min.", "Together these used 6.6 vCPU-hours."]}}